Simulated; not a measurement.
{"material": "amorphous SiO₂/largely crystalline HfO₂ with an oxide layer of Dy, at 10.9×10¹⁴ cations/cm²", "family": "thinner and thicker dipole layers between amorphous silica and largely crystalline hafnia", "design": {"dopant": "Dy", "codopant": null, "share": 50, "cations": 12}, "added_cations_1e14_per_cm2": {"Dy": 10.88}, "method": "Learned potentials made this structure. NEP89 quenched the two films, and PET-MAD relaxed them, and then, with every mass set to 25 u, melted the middle of the stack at 5000 K, held it at 3200 K for 4.5 ps, cooled it to 1400 K in 9 ps and then to 100 K, and relaxed it. r²SCAN in our DFT code at 500 eV (PAW, Γ point, dipole correction) then relaxed it for up to 12 steps, towards 0.12 eV/Å. Atoms tagged 0 stayed where the potentials put them, and those tagged 2 moved as one body. The undoped stacks' and crystalline oxides' values were calculated beforehand in our DFT code, with the same PAW files. A threshold shift is the vacuum step of a blank, which is the same stack with a layer of HfO₂, less this stack's. The learned potential is poor for open 4f shells, so it melted Y in place of Dy, and only the DFT relaxation tells the two apart. There Dy is trivalent, with its 4f electrons held in the core, so their levels are left out of the gap. The blank's layer has as many cations as this one. What HSE06 adds to the blank is taken from a blank with eight. No cell was tested for whether bonds still join the silica to the hafnia.", "check_against_measurements": "At this dose the method failed its check. With La, Al and Y, mean shifts from the blank were 0.37 V off, where predicting no shift gives 0.29, though the three came out in the measured order. From the stack with no layer, which wasn't the check's zero, they were 0.20 V off. The measured values were interpolated or scaled from other doses, and the other elements and quantities are unchecked at this one. Measured with Dy alone, in other stacks: about −0.25 V from a 1 nm cap, of which an unknown share reached the interface (Van Elshocht et al., Journal of Vacuum Science and Technology B 27, 209, 2009).", "limits": "There is no silicon channel, gate metal or fixed charge, and the layer was put at the interface by hand. The potentials have no explicit long-range electrostatics. PET-MAD's energies favour large dipoles more than r²SCAN's do, so it probably exaggerates differences between layers. The slab's free faces can set its gap. The melt's height is fixed by an assumed volume for each oxide, which the added thickness mostly repeats.", "note": "This is one small glass. Its step scatters from glass to glass by 0.6 to 1.2 V, depending on the layer, so only the mean of many is a prediction. A state's shares are as our DFT code divides it among the atoms, and another division would give other shares.", "caution": "Some of these results are doubtful; see the notes after them.", "zero_of_the_shifts": "The blank only adds HfO₂ to HfO₂, which should shift nothing, yet its vacuum step lies 0.41 ± 0.05 V from that of the stack with no layer, for an unknown cause. So the zero of these shifts is unsure by about that much, and those from the blank were mostly more negative than the measured ones.", "threshold_shift_of_all_cells_V": {"mean": -0.648, "standard_error": 0.07, "cells": 127, "mean_from_the_stack_with_no_layer": -0.243}, "r2SCAN": {"vacuum_step_hafnia_less_silica_eV": -0.293, "slab_gap_eV": 3.941, "highest_filled_state_shares": {"O": 0.95, "Si": 0.0, "Hf": 0.05, "Dy": 0.0}, "lowest_empty_state_shares": {"O": 0.62, "Si": 0.07, "Hf": 0.03, "Dy": 0.27}, "threshold_shift_V": -1.562, "largest_force_left_eV_per_angstrom": 0.06, "dopants": {"Dy": {"effective_coordination_number": 5.45, "oxygen_bond_angstrom": 2.292, "share_of_its_oxygens_on_Si": 0.55, "share_of_its_oxygens_on_Hf": 0.5}}, "Si_O_Si_bridges": 37, "oxygens_on_one_Si": 22, "O_O_bonds": 0}, "structure_from_the_learned_potentials": {"cell_angstrom": [10.5, 10.5, 31.0], "elements": "O O Si O O Si O Si Si O O O Si O O O O O O O O O O Si O O O O O Si Si O Si Si O O O O Si O O O O Si Si O Si Si Si O O Si Si O Si O O O Si O O O Si O Si O O Si O O O Si O O Hf O O O Hf O Hf O O O O O O Hf O O Hf O O O O O Hf O Hf O Hf O Hf O Hf Hf O Hf Hf Hf O Hf O O Hf O O Hf O Hf O Hf O O O O O O O O Hf Hf O Hf O O O O Hf O Hf O O O Dy O O O O O O O Dy O O Dy Dy O Dy Dy O O O Dy Dy Dy Dy O Dy O Dy O O O", "tags": "101110010000011110111100011001100101111000100010100000101101001000011010121221211211122112111121122211222212222121212122112212211112111222211212111111111111111111111111111111", "positions_angstrom": [[6.355, 7.036, 11.237], [4.267, 9.809, 8.964], [3.706, 1.771, 11.653], [4.287, 0.896, 18.403], [4.377, 3.194, 11.392], [1.011, 0.326, 6.917], [6.202, 9.382, 7.044], [8.705, 10.117, 12.436], [4.406, 6.244, 7.386], [1.91, 1.123, 5.816], [3.037, 5.492, 7.776], [6.726, 3.792, 5.356], [10.164, 8.204, 6.804], [0.958, 6.251, 10.29], [1.33, 4.257, 12.104], [1.17, 7.44, 13.394], [9.754, 4.226, 10.503], [7.624, 4.59, 7.774], [2.381, 9.171, 10.629], [9.882, 0.106, 11.48], [3.061, 6.948, 15.21], [2.929, 1.18, 10.316], [8.337, 10.475, 8.034], [10.288, 6.881, 9.346], [7.386, 8.302, 9.083], [1.746, 3.913, 9.484], [7.664, 9.1, 11.654], [5.408, 3.419, 7.638], [9.9, 5.67, 8.34], [2.791, 7.495, 13.684], [6.427, 7.853, 15.016], [10.489, 1.35, 7.622], [3.357, 1.663, 6.342], [0.835, 4.633, 10.612], [8.288, 2.269, 6.703], [3.451, 4.349, 13.736], [4.581, 0.545, 12.316], [2.254, 5.939, 17.587], [7.631, 7.802, 10.61], [9.252, 4.658, 5.852], [2.946, 2.609, 7.623], [0.332, 9.541, 6.191], [3.878, 6.87, 12.647], [2.288, 4.052, 7.952], [7.985, 3.82, 6.384], [8.599, 2.178, 9.338], [8.411, 3.33, 10.449], [4.647, 9.438, 7.423], [2.786, 10.263, 9.521], [0.233, 6.815, 6.169], [1.908, 10.267, 8.141], [6.268, 4.406, 8.627], [8.918, 1.454, 7.941], [4.84, 5.424, 6.02], [1.699, 4.645, 18.426], [10.433, 8.205, 8.418], [6.26, 3.111, 13.596], [6.912, 4.05, 10.111], [7.622, 9.087, 7.698], [9.127, 7.158, 10.506], [4.16, 0.255, 6.57], [5.475, 5.844, 8.594], [2.089, 3.53, 13.353], [4.175, 7.852, 7.176], [10.364, 5.351, 6.808], [8.543, 8.26, 6.645], [1.026, 4.237, 6.95], [7.604, 2.302, 13.348], [5.911, 7.604, 16.566], [4.233, 2.712, 5.426], [8.269, 2.797, 11.954], [5.255, 3.833, 6.041], [7.948, 8.414, 15.304], [6.679, 0.76, 25.584], [7.165, 2.672, 21.28], [6.682, 4.26, 25.593], [1.428, 0.758, 25.584], [8.893, 2.763, 19.963], [2.723, 9.501, 25.215], [9.845, 1.269, 16.948], [4.113, 7.988, 20.346], [9.449, 2.508, 23.824], [5.61, 0.792, 22.012], [0.079, 7.781, 22.055], [1.095, 1.611, 19.396], [9.12, 7.76, 25.636], [6.727, 6.007, 23.632], [4.361, 1.003, 20.442], [5.676, 4.175, 22.019], [6.724, 9.51, 23.626], [0.909, 6.018, 21.382], [0.448, 0.743, 21.913], [2.337, 7.42, 21.009], [5.43, 7.863, 22.037], [6.728, 2.517, 23.63], [1.795, 4.639, 20.035], [7.132, 5.63, 16.508], [1.476, 6.004, 23.632], [2.726, 2.504, 25.218], [6.68, 7.761, 25.585], [6.902, 9.609, 21.562], [5.985, 2.33, 19.756], [7.975, 9.507, 25.21], [4.196, 9.503, 23.824], [0.062, 0.758, 24.11], [7.976, 2.506, 25.214], [7.8, 7.88, 20.863], [7.976, 6.007, 25.217], [2.724, 6.002, 25.219], [0.061, 7.757, 24.111], [3.869, 7.754, 25.642], [2.46, 7.971, 16.866], [3.874, 4.252, 25.644], [8.028, 6.397, 18.205], [5.31, 7.754, 24.114], [10.471, 9.274, 19.781], [4.198, 6.005, 23.831], [8.909, 4.613, 19.09], [1.428, 7.754, 25.587], [0.065, 4.258, 24.114], [3.174, 2.35, 21.166], [1.203, 9.387, 21.424], [9.12, 0.755, 25.635], [9.447, 9.508, 23.818], [7.875, 3.846, 17.438], [3.868, 0.749, 25.637], [1.478, 2.514, 23.631], [3.904, 2.145, 15.946], [0.264, 4.188, 22.005], [8.962, 5.505, 15.539], [8.959, 7.944, 19.287], [5.315, 4.257, 24.118], [10.065, 6.228, 19.864], [1.27, 2.521, 21.224], [3.055, 9.928, 20.83], [4.201, 2.507, 23.83], [1.474, 9.505, 23.628], [9.124, 4.255, 25.638], [5.31, 0.755, 24.112], [8.039, 0.641, 21.096], [6.357, 5.965, 21.462], [1.431, 4.257, 25.592], [5.125, 6.326, 19.992], [9.448, 6.007, 23.828], [4.927, 8.751, 12.019], [9.614, 9.466, 13.684], [7.784, 4.752, 20.78], [1.251, 3.564, 14.759], [8.075, 9.511, 18.298], [3.032, 9.14, 13.48], [6.328, 0.557, 16.312], [8.562, 2.316, 14.668], [9.834, 3.462, 15.996], [0.527, 8.14, 16.56], [0.14, 4.305, 17.974], [8.439, 0.178, 15.657], [4.326, 0.369, 14.682], [5.584, 9.574, 20.014], [5.74, 9.45, 17.823], [9.516, 0.792, 19.194], [5.609, 8.941, 14.14], [2.51, 1.982, 12.872], [3.734, 8.347, 18.402], [2.373, 1.271, 17.473], [1.085, 9.51, 12.318], [3.39, 4.519, 15.948], [9.906, 7.422, 14.898], [7.619, 0.622, 13.191], [5.705, 2.466, 17.416], [6.466, 6.305, 14.491], [5.262, 4.823, 12.553], [5.436, 4.534, 16.651], [3.022, 9.882, 16.255], [2.587, 3.457, 17.757]]}, "structure_after_r2SCAN": {"cell_angstrom": [10.5, 10.5, 31.0], "elements": "O O Si O O Si O Si Si O O O Si O O O O O O O O O O Si O O O O O Si Si O Si Si O O O O Si O O O O Si Si O Si Si Si O O Si Si O Si O O O Si O O O Si O Si O O Si O O O Si O O Hf O O O Hf O Hf O O O O O O Hf O O Hf O O O O O Hf O Hf O Hf O Hf O Hf Hf O Hf Hf Hf O Hf O O Hf O O Hf O Hf O Hf O O O O O O O O Hf Hf O Hf O O O O Hf O Hf O O O Dy O O O O O O O Dy O O Dy Dy O Dy Dy O O O Dy Dy Dy Dy O Dy O Dy O O O", "tags": "101110010000011110111100011001100101111000100010100000101101001000011010121221211211122112111121122211222212222121212122112212211112111222211212111111111111111111111111111111", "positions_angstrom": [[6.33, 6.998, 11.13], [4.267, 9.809, 8.964], [3.761, 1.857, 11.391], [4.239, 0.93, 17.836], [4.378, 3.283, 11.081], [1.011, 0.326, 6.917], [6.202, 9.382, 7.044], [8.721, 10.19, 12.236], [4.406, 6.244, 7.386], [1.91, 1.123, 5.816], [3.037, 5.492, 7.776], [6.726, 3.792, 5.356], [10.164, 8.204, 6.804], [0.996, 6.268, 10.242], [1.269, 4.254, 12.044], [1.119, 7.772, 13.044], [9.772, 4.266, 10.392], [7.624, 4.59, 7.774], [2.378, 9.249, 10.622], [9.872, 0.154, 11.231], [2.922, 7.07, 14.846], [2.87, 1.261, 10.142], [8.337, 10.475, 8.034], [10.288, 6.881, 9.346], [7.386, 8.302, 9.083], [1.765, 3.905, 9.472], [7.781, 9.004, 11.616], [5.408, 3.419, 7.638], [9.9, 5.67, 8.34], [2.734, 7.649, 13.321], [6.412, 7.811, 14.532], [10.489, 1.35, 7.622], [3.357, 1.663, 6.342], [0.839, 4.657, 10.552], [8.288, 2.269, 6.703], [3.49, 4.412, 13.442], [4.654, 0.622, 11.972], [2.243, 6.057, 17.171], [7.642, 7.747, 10.583], [9.252, 4.658, 5.852], [2.946, 2.609, 7.623], [0.332, 9.541, 6.191], [3.766, 6.944, 12.293], [2.288, 4.052, 7.952], [7.985, 3.82, 6.384], [8.599, 2.178, 9.338], [8.445, 3.368, 10.413], [4.647, 9.438, 7.423], [2.775, 10.291, 9.486], [0.233, 6.815, 6.169], [1.908, 10.267, 8.141], [6.268, 4.406, 8.627], [8.918, 1.454, 7.941], [4.84, 5.424, 6.02], [1.772, 4.714, 17.973], [10.433, 8.205, 8.418], [6.193, 3.123, 13.318], [6.928, 4.072, 10.105], [7.622, 9.087, 7.698], [9.102, 7.049, 10.466], [4.16, 0.255, 6.57], [5.475, 5.844, 8.594], [2.166, 3.517, 13.184], [4.175, 7.852, 7.176], [10.364, 5.351, 6.808], [8.543, 8.26, 6.645], [1.026, 4.237, 6.95], [7.541, 2.3, 13.17], [5.942, 7.59, 16.094], [4.233, 2.712, 5.426], [8.398, 2.924, 11.942], [5.255, 3.833, 6.041], [7.956, 8.307, 14.77], [6.713, 0.84, 24.986], [7.192, 2.704, 20.708], [6.716, 4.34, 24.996], [1.462, 0.838, 24.986], [8.972, 2.851, 19.487], [2.757, 9.581, 24.617], [10.096, 1.304, 16.527], [4.154, 8.065, 19.799], [9.483, 2.588, 23.226], [5.671, 0.879, 21.413], [0.114, 7.881, 21.469], [1.202, 1.739, 18.881], [9.154, 7.84, 25.038], [6.761, 6.087, 23.034], [4.381, 1.072, 19.857], [5.662, 4.244, 21.415], [6.758, 9.59, 23.028], [0.947, 6.118, 20.845], [0.477, 0.826, 21.298], [2.389, 7.495, 20.464], [5.51, 7.933, 21.435], [6.762, 2.597, 23.032], [1.877, 4.705, 19.578], [7.212, 5.629, 16.027], [1.51, 6.084, 23.034], [2.76, 2.584, 24.62], [6.714, 7.841, 24.987], [6.963, 9.669, 20.959], [6.032, 2.358, 19.17], [8.009, 9.587, 24.612], [4.23, 9.583, 23.226], [0.096, 0.838, 23.512], [8.01, 2.586, 24.616], [7.919, 8.082, 20.108], [8.01, 6.087, 24.619], [2.758, 6.082, 24.621], [0.095, 7.837, 23.513], [3.903, 7.834, 25.044], [2.304, 8.121, 16.484], [3.908, 4.332, 25.046], [8.126, 6.463, 17.634], [5.344, 7.834, 23.516], [10.611, 9.36, 19.172], [4.232, 6.085, 23.233], [8.992, 4.697, 18.609], [1.462, 7.834, 24.989], [0.099, 4.338, 23.516], [3.25, 2.417, 20.657], [1.268, 9.469, 20.858], [9.154, 0.835, 25.037], [9.481, 9.588, 23.221], [7.986, 3.904, 16.979], [3.902, 0.829, 25.039], [1.512, 2.594, 23.033], [3.945, 2.224, 15.467], [0.262, 4.285, 21.428], [9.01, 5.48, 14.996], [9.121, 8.051, 18.556], [5.349, 4.337, 23.52], [10.142, 6.337, 19.288], [1.358, 2.642, 20.709], [3.129, 9.983, 20.302], [4.235, 2.587, 23.233], [1.508, 9.585, 23.03], [9.158, 4.335, 25.04], [5.344, 0.835, 23.514], [8.088, 0.71, 20.513], [6.352, 6.001, 20.864], [1.465, 4.337, 24.994], [5.159, 6.411, 19.375], [9.482, 6.087, 23.23], [4.81, 8.796, 11.636], [9.67, 9.76, 13.557], [7.799, 4.831, 20.223], [1.365, 3.458, 14.588], [8.203, 9.657, 17.571], [3.13, 9.256, 13.191], [6.277, 0.528, 15.798], [8.416, 2.227, 14.534], [9.854, 3.445, 15.604], [0.299, 8.144, 16.332], [0.235, 4.312, 17.518], [8.529, 0.087, 15.468], [4.422, 0.431, 14.298], [5.628, 9.651, 19.429], [5.702, 9.472, 17.28], [9.665, 0.896, 18.755], [5.606, 8.922, 13.702], [2.569, 1.981, 12.641], [3.728, 8.43, 17.86], [2.277, 1.452, 16.882], [1.155, 9.981, 12.298], [3.504, 4.747, 15.615], [9.909, 7.423, 14.503], [7.54, 0.676, 12.814], [5.679, 2.466, 16.89], [6.391, 6.248, 14.023], [5.315, 4.944, 12.274], [5.524, 4.57, 16.235], [2.809, 9.978, 15.774], [2.756, 3.593, 17.335]]}, "notes_on_the_results": {"known_limit": "Where our DFT code holds a lanthanide's 4f shell in the core, it uses pslibrary's PAW files with an added f projector. That projector was set by agreement with VASP, so a repeat in VASP isn't wholly independent. "}, "run_times": ["melt and quench of 2 cells with the learned potential PET-MAD, 64 runs (174 atoms): 2,479 to 5,408 s each on 4 vCPUs (AMD EPYC, Intel Xeon).", "r²SCAN relaxation in our DFT code, 127 runs (174 atoms): 151 to 1,354 s each on 16 vCPUs (AMD EPYC, Intel Xeon).", "HSE06 single point in our DFT code, 4 runs (174 atoms): 646 to 1,273 s each on 16 vCPUs (AMD EPYC, Intel Xeon)."]}